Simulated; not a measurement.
{"formula": "Ti8CN7", "space_group": "Fm-3m", "property": "surface energy and work function", "of": {"face": "(1 1 1)", "terminations": ["half a plane of Ti, with CN3 at 1.21 Å beneath it as cut", "half a plane of Ti, with 4 N at 1.23 Å beneath it as cut"]}, "method": {"name": "r²SCAN on a slab", "program": "dft", "known_error": "In our r²SCAN tests, work functions were 0.2 eV too low on average and up to 0.7 (37 faces of 16 crystals), and five elements' mean surface energies within 21% of measurement; compounds' are untested."}, "notes": ["The surface stress is rough: in our test on one face of a metal, it went from 0.8 to 1.9 N/m with the mesh and the thickness.", "The cut leaves half of one plane on each side, and a face that ends in a whole plane can have very different values.", "The cut breaks 64.1 Ti–Ti (2.97 to 3.03 Å), 35.3 Ti–N (2.12 to 2.14 Å) and 3.2 Ti–C (2.10 Å) bonds per nm², for the two new faces together.", "The slab's two sides differ, so its energy and stress are their means, and any pair of numbers is in the order of the terminations.", "The slab is bare and stoichiometric. A learned potential (PET-OMat) chose its cut and starting positions, from which r²SCAN relaxed it, with its middle held. A reconstruction may have been missed, and no other thickness was tried."], "values": {"mean_surface_energy_J_per_m2": 3.4, "work_function_eV": [3.49, 3.71], "mean_tensile_surface_stress_averaged_over_directions_N_per_m": -0.2, "outer_atoms_move_out_from_slab_middle_A": [{"Ti": -0.26}, {"Ti": -0.3}]}, "structure": {"cell": {"a": 8.488}, "sites": [["Ti", "8c", 0.25, 0.25, 0.25], ["Ti", "24e", 0.2475, 0, 0], ["C", "4a", 0, 0, 0], ["N", "4b", 0.5, 0.5, 0.5], ["N", "24d", 0, 0.25, 0.25]], "relaxed_in": "r²SCAN", "starting_structure": "an ordered model of a disordered alloy, made by putting other elements into a structure from the Materials Project or the Crystallography Open Database and relaxing it with the learned potential PET-OMat", "slab": {"atoms": 48, "thickness_A": 14.7, "surface_cell": {"a": 6.0, "b": 6.0, "gamma": 120.0}}}, "ground_state": {"method": "r²SCAN", "program": "dft", "energy_above_hull_meV_per_atom": 1, "magnetic_order": "none"}, "run_times": {"this_property": ["The learned potential PET-OMat, first guess at the structure, which DFT may not use (16 atoms): 8 s on 4 vCPUs (Intel Xeon).", "The learned potential PET-OMat, screening and relaxations of candidate slabs, 4 runs: from 31 s (at most 112 atoms, 1 face) to 67 s (at most 200 atoms, 1 face) on 16 vCPUs, summing to 3.4 min.", "r²SCAN relaxation in a fixed cell, 4 runs (cell with vacuum): from 32 s (48 atoms, 36 k-points, 4 steps) to 3.2 min (64 atoms, 24 k-points, 5 steps) on 16 vCPUs, summing to 7.1 min.", "r²SCAN single point, 4 runs (cell with vacuum): from 26 s (48 atoms, 81 k-points) to 2.7 min (64 atoms, 54 k-points) on 16 vCPUs (AMD EPYC), summing to 6.7 min.", "r²SCAN single point, 3 runs (16 atoms): from 81 s (1,134 k-points) to 2.8 min (1,404 k-points) on 4 vCPUs (AMD EPYC), summing to 5.6 min.", "Together these used 5.0 vCPU-hours.", "These runs were for 4 cuts of its faces together."]}}